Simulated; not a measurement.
{"formula": "Ag2CdGeTe3Se", "space_group": "Cm", "property": "refractive index and optical absorption", "method": {"name": "r²SCAN+rVV10 by independent particles, moved to HSE06's gap, without excitons, local fields, phonons or spin–orbit coupling", "program": "dft", "known_error": "In our tests on 54 crystals with direct gaps over 1.2 eV, it missed the refractive index measured below the gap by 3% on average, while Abbe numbers were about a quarter too high, and absorption near the edge was often only half the measured."}, "notes": ["The onsets share the error of HSE06's gap. In our tests on 80 compounds of Cu or Ag, HSE06 missed the measured gap by 0.35 eV on average, and was usually too narrow.", "The remaining notes are on the crystal's structure and ground state.", "The ground state's two gaps alone don't show whether spin–orbit coupling has inverted the bands.", "r²SCAN+rVV10 puts Cu's and Ag's filled d levels too high, so such a compound's gap is typically 0.6 to 1.1 eV too narrow, and can close.", "With spin–orbit coupling a gap in r²SCAN+rVV10 is usually too narrow, unless the bands are inverted, so it needn't be nearer the real one than the gap without."], "caution": "Some of these results are doubtful; see the notes after them.", "values": {"refractive_index_at_long_wavelengths": 3.24, "electronic_permittivity": 10.5, "refractive_index_at_589_nm": 2.94, "refractive_index_at_589_nm_by_polarisation": {"at 12° from c": 2.85, "along b": 2.88, "at 47° from a": 3.11}, "birefringence_at_long_wavelengths": 0.182, "birefringence_at_589_nm": 0.261, "abbe_number": null, "onset_of_direct_absorption_at_1_per_μm_eV": 0.66, "onset_above_band_gap_eV": 0.03, "onset_of_direct_absorption_at_10_per_μm_eV": 1.45, "direct_absorption_at_589_nm_per_μm": 23, "efficiency_of_an_ideal_solar_cell_0.5_μm_thick_by_direct_absorption_percent": 20.0}, "structure": {"cell": {"a": 8.714, "b": 8.848, "c": 7.561, "beta": 124.39}, "sites": [["Ag", "4b", 0, 0.2339, 0], ["Cd", "2a", 0.5094, 0, 0.4776], ["Ge", "2a", 0.0196, 0, 0.4802], ["Te", "2a", 0.6554, 0, 0.2217], ["Te", "4b", 0.1229, 0.234, 0.7317], ["Se", "2a", 0.1312, 0, 0.2537]], "relaxed_in": "r²SCAN+rVV10", "starting_structure": "a calculated one from the Open Quantum Materials Database"}, "ground_state": {"method": "r²SCAN+rVV10", "program": "dft", "energy_above_hull_meV_per_atom": 27, "magnetic_order": "none"}, "notes_on_the_results": {"notes": ["Every transition is moved up by 0.36 eV, which makes the least direct gap 0.64 eV, as in HSE06. That is also its band gap, to within 0.02 eV.", "The transition across r²SCAN+rVV10's least direct gap, at Γ, is allowed: its Kane energy 2|p|²/m is 1.78 eV, as a mean over polarisations. Another strong transition lies only 0.05 eV higher, and isn't counted.", "Some polarisation reaches 1 per μm at 0.64 eV, and at 0.86 eV all of them do, a spread of 0.22 eV. The first polarisation lies at 23° from a and the last at 6° from c, 85° apart.", "Up to 8 eV, the mean ε₂, smoothed, has peaks of 6.5 at 2.0 eV and 10 at 4.6 eV.", "Light of 589 nm lies above the direct gap, so the index there is the real part of a complex one, which we haven't tested and which can change fast with the wavelength. The mean index doesn't rise from 656 nm to 486, where it is 3.29 and 2.83, so it has no Abbe number.", "Sunlight (AM1.5G) offers 61.1 mA/cm² above the band gap of 0.64 eV, of which a film 500 nm thick on a mirror, with no reflection at its front, absorbs 59.4. With only the radiative loss of a perfect absorber with that gap, a film's efficiency would be 20.0%. That is as uncertain as the absorption near the edge.", "The shift exceeds the gap that it corrects, so the strength of the absorption near the edge is uncertain. If p, d or f levels of Te form a band edge, spin–orbit coupling mixes them, which can shrink the spread between polarisations.", "Spin–orbit coupling, which is left out, narrows the least direct gap by 0.16 eV, and may move the onsets by as much."]}, "run_times": {"this_property": ["HSE06 single point with band energies, 2 runs (8 atoms, 75 k-points): 58 s (bands at 3 k-points) and 58 s (bands at 5 k-points) on 16 vCPUs (AMD EPYC).", "HSE06 single point (8 atoms, 75 k-points): 3.2 min on 16 vCPUs (Intel Xeon).", "r²SCAN+rVV10 single point with independent-particle optics, 2 runs (8 atoms, 128 k-points): 60 s (1 k-point for the optics, 11 empty bands) and 16 min (43 empty bands) on 4 vCPUs (Intel Xeon).", "Together these used 2.5 vCPU-hours."]}}